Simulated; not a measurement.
{"material": "Fm-3m PaN(111) on Pm-3m ScAl₃(111)", "family": "joints between two conductors", "design": {"substrate": "ScAl3", "film": "PaN", "fit": 1}, "method": "One abrupt interface between two stoichiometric slabs in vacuum, at 0 K, with the film strained to the substrate. Indices are on the axes of each space group's standard setting. Each crystal was relaxed beforehand in r²SCAN+rVV10 in VASP. The learned potential PET-MAD ranked its faces and endings, and with D3 chose the arrangement, and but for magnetic metals and some other magnets set the film's thinning and inner displacements and each slab's far face, which DFT holds as they are. r²SCAN+rVV10 in our DFT code (PAW, 480 eV, dipole correction) relaxed up to 6 Å on each side of the interface, and the same atoms of each slab alone, for up to three pairs of endings. The values are those of the pair with the highest work of separation less the cost of its two cuts, which is the potential's less what the bare slabs gain in DFT.", "check_against_measurements": {"summary": "The works were compared with published values for 30 pairs. The 6 pairs of solid elements, whose values rest on estimated surface energies, were 0.27 J/m² off (root mean square), but the 24 of a metal on a carbide, nitride or boride, mostly measured as liquid drops and then raised by 28% (the median by which the solid metals' calculated surface energies exceed their liquids' measured surface tensions), were 1.3 J/m² too high on average, and their differences hardly beat predicting none (1.15 against 1.26 J/m²). The work functions of 41 faces, nearly all of elements, were 0.31 eV off, and 0.11 eV too low on average. Works between other compounds, and the distance, are unchecked. About a fifth of the library was added after this comparison: most of its magnets, ordered alloys and semimetals, every crystal of over 24 atoms, and those with Pr, Nd or a noble gas.", "properties": {"work of separation": {"bar": "missed, with an error in a change of 1.18 J/m², against a bar of 0.45 and 1.44 for predicting no change", "least_change_taken_as_resolved": "1.45 J/m²"}, "contact potential": {"bar": "missed, with an error in a change of 0.41 eV, against a bar of 0.30 and 0.82 for predicting no change", "least_change_taken_as_resolved": "0.45 eV"}}}, "warnings": ["Nothing tests how far the two crystals would react in time, or whether this interface could be grown. Other faces, endings or oxygen contents can give very different values."], "substrate": {"formula": "ScAl3", "space_group": "Pm-3m", "lattice_lengths_A": [4.079, 4.079, 4.079], "face": "(111)", "cells_in_the_ending": 1, "outer_planes_before_relaxing": "ScAl₃, ScAl₃ at 2.4 Å", "on_the_relaxed_bare_face": "each element's outermost atom lies at a depth of 0.0 Å for Al and 0.2 Å for Sc", "bare_work_function_eV": 4.36}, "film": {"formula": "PaN", "space_group": "Fm-3m", "lattice_lengths_A": [4.935, 4.935, 4.935], "face": "(111)", "cells_in_the_ending": 1, "outer_planes_before_relaxing": "N, Pa at 1.4 Å, N at 2.8 Å", "on_the_relaxed_bare_face": "each element's outermost atom lies at a depth of 0.0 Å for N and 0.9 Å for Pa", "note": "The lattice lengths are the unstrained crystal's, and the bare levels the strained film's.", "bare_work_function_eV": 5.31}, "fit": "3 cells of PaN(111) on 1 of ScAl₃(111), with [11-2] along [10-1], in 28.8 Å² and 50 atoms; the film is strained by −4.6% and −4.6% in the plane and +7.3% along its normal", "values": {"work_of_separation_J_per_m2": 2.98, "shortest_distance_across_A": 1.92, "contact_potential_eV": 0.95}, "standard_errors": {}, "definitions": {"work_of_separation_J_per_m2": "The energy to part the interface into two relaxed slabs, with the film still strained.", "shortest_distance_across_A": "The shortest distance between an atom of the substrate and one of the film.", "contact_potential_eV": "The film's work function less the substrate's, on the bare faces that join."}, "search": ["the learned potential PET-MAD, with D3's dispersion, relaxed 32 placings of 2 pairs of endings, and has a work of separation of 1.86 J/m² for this one", "ScAl₃ ends, before relaxing and in one cell of its face, in ScAl₃, ScAl₃ at 2.4 Å", "PaN ends, before relaxing and in one cell of its face, in N, Pa at 1.4 Å, N at 2.8 Å"], "other_endings": ["in the same DFT with PaN ending in Pa, N at 1.4 Å, Pa at 2.8 Å, which ranks 0.11 J/m² behind: contact potential −0.76 eV and work of separation 2.97 J/m², with a bare work function of 3.59 eV for PaN and Pa–Sc nearest across (its joined cell's furthest atom, of Pa, moved 0.18 Å)"], "bonding": "shortest distance across 1.92 Å (N–Al, the film's atom first); contacts within 1.17 times their covalent radii and 0.7 Å of both atoms' shortest: N–Al 10.4 per nm² at 1.92 Å, N–Sc 10.4 per nm² at 2.34 Å", "structure": {"cell_A": [[5.769, 0.0, 0.0], [-2.885, 4.996, 0.0], [0.0, 0.0, 38.4]], "symbols": "Sc Al Al Al Sc Al Al Al Sc Al Al Al Sc Al Al Al Sc Al Al Al Pa N Pa N Pa N Pa N Pa N Pa N Pa N Pa N Pa N Pa N Pa N Pa N Pa N Pa N Pa N", "substrate_atoms": 20, "positions_from_the_learned_potential_A": [[-0.0, 3.33, 6.99], [4.31, 0.85, 6.91], [2.88, 3.31, 6.91], [1.46, 0.85, 6.91], [5.77, 0.0, 9.37], [1.45, 2.49, 9.31], [2.88, 0.01, 9.31], [4.31, 2.49, 9.31], [2.88, 1.67, 11.69], [-1.44, 4.16, 11.69], [-0.0, 1.67, 11.69], [1.44, 4.16, 11.69], [-0.0, 3.33, 14.02], [4.34, 0.81, 14.04], [2.89, 3.35, 14.04], [1.42, 0.82, 14.04], [2.89, 4.99, 16.51], [1.44, 2.37, 16.28], [2.99, 0.05, 16.29], [4.22, 2.56, 16.29], [3.84, 3.32, 31.49], [-0.01, 3.32, 30.09], [4.8, 1.66, 28.54], [3.84, 3.32, 27.01], [-0.01, 3.32, 25.49], [4.81, 1.66, 23.96], [-1.92, 3.32, 22.42], [-0.0, 3.33, 20.91], [4.8, 1.67, 19.36], [-1.89, 3.35, 18.08], [0.96, 4.99, 31.49], [2.88, 4.99, 30.09], [1.92, 3.32, 28.54], [0.95, 4.99, 27.01], [2.88, 4.98, 25.49], [1.92, 3.32, 23.96], [0.97, 4.98, 22.42], [2.88, 4.99, 20.91], [1.93, 3.3, 19.36], [0.96, 4.96, 18.08], [0.96, 1.66, 31.49], [2.88, 1.66, 30.09], [-0.96, 4.99, 28.54], [0.95, 1.66, 27.01], [2.88, 1.65, 25.49], [-0.96, 4.99, 23.96], [0.96, 1.65, 22.42], [2.88, 1.66, 20.95], [1.94, 0.0, 19.36], [0.93, 1.68, 18.08]], "relaxed_positions_A": [[-0.0, 3.33, 6.99], [4.31, 0.85, 6.91], [2.88, 3.31, 6.91], [1.46, 0.85, 6.91], [5.77, 0.0, 9.37], [1.45, 2.49, 9.31], [2.88, 0.01, 9.31], [4.31, 2.49, 9.31], [2.88, 1.67, 11.69], [-1.44, 4.16, 11.69], [0.0, 1.67, 11.69], [1.44, 4.16, 11.69], [0.0, 3.33, 14.04], [4.36, 0.81, 14.05], [2.89, 3.36, 14.05], [1.41, 0.82, 14.05], [2.89, 4.99, 16.59], [1.42, 2.38, 16.3], [3.0, 0.04, 16.3], [4.24, 2.56, 16.3], [3.85, 3.33, 31.41], [0.0, 3.33, 30.01], [4.81, 1.66, 28.45], [3.84, 3.33, 26.93], [-0.0, 3.32, 25.4], [4.81, 1.66, 23.87], [-1.92, 3.33, 22.37], [0.0, 3.32, 20.89], [4.8, 1.68, 19.38], [-1.91, 3.38, 17.99], [0.97, 4.99, 31.41], [2.88, 4.99, 30.01], [1.92, 3.32, 28.45], [0.96, 4.99, 26.93], [2.88, 4.99, 25.4], [1.93, 3.33, 23.87], [0.97, 4.99, 22.37], [2.89, 4.99, 20.87], [1.92, 3.3, 19.38], [1.01, 4.95, 17.99], [0.97, 1.66, 31.41], [2.88, 1.66, 30.01], [-0.96, 4.99, 28.45], [0.96, 1.66, 26.93], [2.88, 1.66, 25.4], [-0.96, 4.99, 23.87], [0.96, 1.66, 22.37], [2.89, 1.66, 20.91], [1.95, -0.0, 19.38], [0.91, 1.64, 17.99]], "largest_force_eV_per_A": 0.009}, "run_times": ["structure search with the learned potential PET-MAD and D3 (50 atoms): 107 s on 16 vCPUs (AMD EPYC).", "r²SCAN+rVV10 relaxation of a slab in our DFT code, 4 runs (30 to 50 atoms): 204 to 728 s each on 16 vCPUs (AMD EPYC).", "r²SCAN+rVV10 single point of a slab in our DFT code, 4 runs (30 to 50 atoms): 85 to 254 s each on 16 vCPUs (AMD EPYC, Intel Xeon).", "r²SCAN+rVV10 relaxation of a slab in our DFT code (20 atoms): 37 s on 16 vCPUs (AMD EPYC).", "r²SCAN+rVV10 single point of a slab in our DFT code (20 atoms): 10 s on 16 vCPUs (AMD EPYC)."]}